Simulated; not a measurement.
{"formula": "KNbO3", "space_group": "Amm2", "property": "surface energy and band edges", "of": {"face": "(0 1 0)", "termination": "half a plane of O, with KNbO at 1.41 Å beneath it as cut"}, "method": {"name": "r²SCAN on a slab, with HSE06 for the band edges that are marked so", "program": "dft", "known_error": "In our tests on ten faces, ionisation energies were on average 0.4 eV off in HSE06 and 0.8 in r²SCAN, and up to 1.1 and 1.7 too low (MgO), and seven faces' affinities 0.3 and 0.4 eV off on average, and up to 0.9 and 1.2; the surface energy is untested."}, "notes": ["The band edges are the crystal's own, and leave out the face's states in the gap.", "The cut leaves half of one plane on each side, and a face that ends in a whole plane can have very different values.", "The cut breaks 26.3 K–O (2.79 to 2.86 Å) and 8.8 Nb–O (2.19 Å) bonds per nm², for the two new faces together.", "The slab is bare and stoichiometric. A learned potential (PET-OMat) chose its cut and starting positions, from which r²SCAN relaxed it, with its middle held. A reconstruction may have been missed.", "The remaining notes are on the crystal's structure and ground state.", "The gap in r²SCAN is typically 20 to 30% too narrow, by our tests."], "structure": {"cell": {"a": 3.966, "b": 5.716, "c": 5.742}, "sites": [["K", "2a", 0, 0, 0], ["Nb", "2b", 0.5, 0, 0.4854], ["O", "2a", 0, 0, 0.5226], ["O", "4e", 0.5, 0.2463, 0.2703]], "relaxed_in": "r²SCAN", "starting_structure": "a measured one from the Crystallography Open Database", "slab": {"atoms": 35, "thickness_A": 20.0, "surface_cell": {"a": 3.97, "b": 5.74, "gamma": 90.0}}}, "values": {"surface_energy_J_per_m2": 0.98, "ionisation_energy_eV": 6.82, "electron_affinity_eV": 4.32, "ionisation_energy_hse06_eV": 7.54, "electron_affinity_hse06_eV": 4.12, "gap_at_face_eV": 2.3, "filled_surface_states_above_valence_top_eV": 0.2, "tensile_surface_stress_averaged_over_directions_N_per_m": -0.3, "outer_atoms_move_out_from_slab_middle_A": {"O": -0.15}}, "ground_state": {"method": "r²SCAN", "program": "dft", "energy_above_hull_meV_per_atom": 0, "magnetic_order": "none"}, "run_times": {"this_property": ["The learned potential PET-OMat, first guess at the structure, which DFT may not use (5 atoms): 15 s on 4 vCPUs (AMD EPYC).", "The learned potential PET-OMat, screening and relaxations of candidate slabs, 4 runs (at most 128 atoms): from 42 s (1 face) to 2.3 min (12 faces) on 16 vCPUs (Intel Xeon), summing to 4.5 min.", "r²SCAN single point, 5 runs (cell with vacuum): from 14 s (30 atoms, 30 k-points) to 61 s (30 atoms, 196 k-points) on 16 vCPUs (AMD EPYC), summing to 2.5 min.", "r²SCAN single point, 9 runs: from 5 s (5 atoms, 180 k-points) to 36 s (35 atoms, 24 k-points, cell with vacuum) on 4 vCPUs, summing to 2.8 min.", "r²SCAN relaxation in a fixed cell, 3 runs (cell with vacuum): from 17 s (35 atoms, 15 k-points, 7 steps) to 30 s (60 atoms, 8 k-points, 8 steps) on 16 vCPUs, summing to 68 s.", "r²SCAN relaxation in a fixed cell (25 atoms, 15 k-points, cell with vacuum, 7 steps): 28 s on 4 vCPUs (AMD EPYC 9R45).", "r²SCAN single point with band energies, 2 runs (cell with vacuum): 35 s (35 atoms, 24 k-points, bands at 33 k-points) and 84 s (60 atoms, 15 k-points, bands at 35 k-points) on 16 vCPUs (AMD EPYC).", "r²SCAN single point with band energies, 2 runs (5 atoms, bands at 1 k-point): 5 s (128 k-points) and 5 s (108 k-points) on 4 vCPUs (AMD EPYC).", "HSE06 single point with band energies (5 atoms, 128 k-points, bands at 2 k-points): 7 s on 16 vCPUs (AMD EPYC).", "HSE06 single point, 2 runs (cell with vacuum): 30 s (25 atoms, 12 k-points) and 54 s (40 atoms, 6 k-points) on 16 vCPUs (AMD EPYC).", "Together these used 3.3 vCPU-hours.", "These runs were for 4 cuts of its faces together."]}}